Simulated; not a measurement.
{"formula": "Na4Al3Cr(P2O7)4", "space_group": "P1", "property": "orbital make-up of the electronic states", "method": {"name": "r²SCAN+U (U = 1 eV on Cr), with Löwdin's projections of the states", "program": "our DFT code", "known_error": "In our tests on eleven compounds of Cr to Ni, VASP's U, which acts on other orbitals than our DFT code's, gave the d states 1 to 9 points more of the valence edge, in one made the lowest empty state another band's, and moved the d states' centre up by up to 0.4 eV and the anion's p down by up to 0.6 in the five where those were compared, while another choice of orbitals often changes a share by 10 to 60% of itself."}, "notes": ["Our DFT code projects the states on free atoms' orbitals, made orthogonal by Löwdin's method, and our own script averages over energy, so counts and shares are approximate.", "A shell's centre is the mean energy of the middle 80% of its filled states, over all its element's atoms, and its marks are the means around their 10% and 90% points. Its count includes its share of the bonds, so a formally empty shell has one too.", "What a shell has below the lowest energy that is counted, as in the 2s bands of N, O and F, is left out, so its count can be short.", "Energies are from the valence-band top, and states are counted down to −12 eV. A shell may have gaps between its marks, so its centre is a mean and needn't be a level. Weight in a distant band can pull a mark far out, and the centre too.", "The U lowers the filled states of the shell that it acts on and raises the empty ones, so these figures depend on its size.", "The shares of the highest filled and the lowest empty state are means over any states that are degenerate with them. Those within 0.3 eV can differ, since a flatter band nearby can outweigh that state.", "The rest of the states lies in shells that aren't named, such as most elements' outer s, or in no orbital, as between the atoms. Most metals' empty p shells aren't projected on, so their neighbours' counts and shares take in part of that weight.", "The remaining notes are on the crystal's structure and ground state.", "In our tests on oxides, the gap in r²SCAN with a U missed measured ones by 0.5 eV on average, and was about as often too wide as too narrow.", "r²SCAN+U can choose the wrong magnetic order, or give one to a crystal that really has none."], "caution": "The crystal's structure or ground state is in some doubt; see the notes after the results.", "values": {"filled_shells": {"Al 3p": {"electrons_per_atom": 0.8, "centre_eV": -6.09, "lower_mark_eV": -8.4, "upper_mark_eV": -3.2}, "Cr 3d": {"electrons_per_atom": 4.0, "centre_eV": -2.07, "lower_mark_eV": -5.9, "upper_mark_eV": -0.1}, "P 3p": {"electrons_per_atom": 1.1, "centre_eV": -6.02, "lower_mark_eV": -9.3, "upper_mark_eV": -3.0}, "O 2p": {"electrons_per_atom": 5.1, "centre_eV": -3.6, "lower_mark_eV": -7.5, "upper_mark_eV": -1.2}}, "shares_within_0.3_eV_of_the_valence_band_top_percent": {"Cr 3d": 52, "O 2p": 44, "P 3p": 1, "the rest": 3}, "shares_within_0.3_eV_of_the_conduction_band_bottom_percent": {"Cr 3d": 69, "O 2p": 17, "P 3p": 2, "the rest": 13}, "shares_of_the_highest_filled_state_percent": {"Cr 3d": 51, "O 2p": 44, "P 3p": 1, "the rest": 3}, "shares_of_the_lowest_empty_state_percent": {"Cr 3d": 69, "O 2p": 15, "P 3p": 2, "the rest": 14}, "other_spins_edge_below_the_valence_band_top_eV": 0.6, "other_spins_edge_above_the_conduction_band_bottom_eV": 0.82, "top_and_bottom_have_opposite_spins": false}, "structure": {"cell": {"a": 7.234, "b": 7.714, "c": 9.366, "alpha": 90.1, "beta": 111.73, "gamma": 90.13}, "sites": [["Na", "1a", 0, 0, 0], ["Na", "1a", -0.0009, 0.4487, 0.5014], ["Na", "1a", 0.5816, 0.4989, 0.0923], ["Na", "1a", 0.5809, 0.9523, 0.5935], ["Al", "1a", 0.0311, 0.4658, 0.0487], ["Al", "1a", 0.5498, 0.4849, 0.5436], ["Al", "1a", 0.5507, 0.9652, 0.0441], ["Cr", "1a", 0.0289, 0.9823, 0.5501], ["P", "1a", 0.2142, 0.2335, 0.3412], ["P", "1a", 0.2209, 0.2226, 0.8464], ["P", "1a", 0.3637, 0.721, 0.2494], ["P", "1a", 0.3659, 0.7283, 0.75], ["P", "1a", 0.6143, 0.1839, 0.3402], ["P", "1a", 0.6209, 0.2665, 0.8419], ["P", "1a", 0.9608, 0.6811, 0.753], ["P", "1a", 0.9597, 0.7649, 0.2484], ["O", "1a", 0.0997, 0.1926, 0.6774], ["O", "1a", 0.0949, 0.1161, 0.4017], ["O", "1a", 0.0969, 0.2693, 0.1735], ["O", "1a", 0.11, 0.341, 0.9128], ["O", "1a", 0.1668, 0.6236, 0.7363], ["O", "1a", 0.1675, 0.8283, 0.2382], ["O", "1a", 0.2908, 0.057, 0.9389], ["O", "1a", 0.289, 0.3951, 0.4396], ["O", "1a", 0.2918, 0.5575, 0.1534], ["O", "1a", 0.3012, 0.8928, 0.6547], ["O", "1a", 0.4064, 0.1231, 0.3515], ["O", "1a", 0.4167, 0.3301, 0.8584], ["O", "1a", 0.4747, 0.8407, 0.1832], ["O", "1a", 0.4767, 0.6078, 0.6846], ["O", "1a", 0.4832, 0.685, 0.4173], ["O", "1a", 0.4836, 0.7644, 0.9183], ["O", "1a", 0.601, 0.1701, 0.1753], ["O", "1a", 0.6002, 0.2794, 0.6752], ["O", "1a", 0.6453, 0.3716, 0.3969], ["O", "1a", 0.6482, 0.0789, 0.8979], ["O", "1a", 0.7545, 0.0582, 0.4506], ["O", "1a", 0.769, 0.3897, 0.95], ["O", "1a", 0.814, 0.8902, 0.1413], ["O", "1a", 0.8143, 0.5585, 0.6421], ["O", "1a", 0.9293, 0.8708, 0.7034], ["O", "1a", 0.9308, 0.5781, 0.1905], ["O", "1a", 0.9748, 0.7706, 0.4142], ["O", "1a", 0.9803, 0.6663, 0.9189]], "relaxed_in": "r²SCAN+U (U = 1 eV on Cr)", "starting_structure": "a calculated one from the Materials Project"}, "ground_state": {"method": "r²SCAN+U", "program": "our DFT code", "energy_above_hull_meV_per_atom": 1, "magnetic_order": "ferromagnetic", "kind_of_order_is_decided_in_this_method": false}, "notes_on_the_results": {"notes": ["The remaining notes are on the crystal's structure and ground state.", "The magnetic order is undecided, since the lowest states are too close to rank with confidence. The spins lie 7.2 Å or more apart and hardly couple, so they would be paramagnetic at all but the lowest temperatures."]}, "run_times": {"this_property": ["Our DFT code, r²SCAN+U single point with density of states (44 atoms, 48 k-points, 504-point k-mesh for the density of states, spin-polarised): 19 min on 16 vCPUs (Intel Xeon)."]}}